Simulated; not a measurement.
{"formula": "C2H2BF3IN", "space_group": "P2_1/c", "property": "electric field gradients and quadrupole couplings", "method": {"name": "r²SCAN+rVV10", "program": "dft", "known_error": "In our tests on 74 crystals, 83 quadrupole couplings of various elements lay typically 10% from the measured ones, and within 25% four times in five, though small ones can be far off."}, "notes": ["The gradients are for atoms at rest. Vzz is the tensor's principal value of largest size. A coupling is the size of eQVzz/h, for the isotope's tabulated quadrupole moment Q (Stone, IAEA, INDC(NDS)-0833, 2021). A site's number counts its element's sites in the structure's order.", "Spin–orbit coupling is left out, which can move the gradients at and beside I. In our tests it moved some heavy elements' by next to nothing, and Bi's in Bi₂Se₃ by over half.", "Our tests had no ²H, and no ¹⁴N in a molecule. Where water or a CH₃, NH₃ or NH₄ group turns, a measured coupling is an average, and can be far smaller.", "The remaining notes are on the crystal's structure and ground state.", "In a crystal of molecules, the gap in r²SCAN+rVV10 was typically 35 to 45% narrower than by G₀W₀ in our tests.", "With spin–orbit coupling a gap in r²SCAN+rVV10 is usually too narrow, so it needn't be nearer the real one than the gap without."], "caution": "Some of these results are doubtful; see the notes after them.", "structure": {"cell": {"a": 9.716, "b": 8.025, "c": 7.524, "beta": 109.97}, "sites": [["C", "4e", 0.1913, 0.028, 0.3917], ["C", "4e", 0.1902, 0.111, 0.2244], ["H", "4e", 0.1278, 0.0384, 0.1009], ["H", "4e", 0.1438, 0.2352, 0.2206], ["B", "4e", 0.1686, 0.631, 0.2019], ["N", "4e", 0.1904, 0.5376, 0.0266], ["I", "4e", 0.409, 0.1366, 0.2173], ["F", "4e", 0.0604, 0.7484, 0.1257], ["F", "4e", 0.1241, 0.5105, 0.3019], ["F", "4e", 0.2999, 0.7027, 0.3052]], "relaxed_in": "r²SCAN+rVV10", "starting_structure": "a measured one from the Crystallography Open Database"}, "values": {"sites": {"C1": {"Vzz_1e21_V_per_m2": -4.34, "asymmetry": 0.04}, "C2": {"Vzz_1e21_V_per_m2": -2.77, "asymmetry": 0.84}, "H1": {"Vzz_1e21_V_per_m2": 2.7, "asymmetry": 0.03, "isotope": "2H", "quadrupole_coupling_size_MHz": 0.187, "highest_NQR_line_MHz": 0.141}, "H2": {"Vzz_1e21_V_per_m2": 2.65, "asymmetry": 0.04, "isotope": "2H", "quadrupole_coupling_size_MHz": 0.183, "highest_NQR_line_MHz": 0.14}, "B": {"Vzz_1e21_V_per_m2": 0.86, "asymmetry": 0.14, "isotope": "11B", "quadrupole_coupling_size_MHz": 0.845, "highest_NQR_line_MHz": 0.424}, "N": {"Vzz_1e21_V_per_m2": -2.43, "asymmetry": 0.09, "isotope": "14N", "quadrupole_coupling_size_MHz": 1.2, "highest_NQR_line_MHz": 0.928}, "I": {"Vzz_1e21_V_per_m2": 141, "asymmetry": 0.06, "Vzz_axis": "towards a neighbouring C", "isotope": "127I", "quadrupole_coupling_size_MHz": 2338, "highest_NQR_line_MHz": 701}, "F1": {"Vzz_1e21_V_per_m2": 14.5, "asymmetry": 0.05}, "F2": {"Vzz_1e21_V_per_m2": 14.5, "asymmetry": 0.11}, "F3": {"Vzz_1e21_V_per_m2": 14.6, "asymmetry": 0.12}}}, "ground_state": {"method": "r²SCAN+rVV10", "program": "dft", "energy_above_hull_meV_per_atom": 244, "magnetic_order": "none"}, "notes_on_the_results": {"notes": ["Among the atoms of I, Vzz lies along 2 different directions.", "By Löwdin's projections, I's p orbital along the axis of Vzz holds 0.96 electrons, and the two across it 1.97 each on average. These counts move charge from anions to cations, so they compare only between sites with like neighbours, and to about 0.03 electron. In our tests such counts followed large changes of a gradient, but not always those of about 10%.", "Where the asymmetry is near 1, Vzz's sign and axis say little.", "The remaining notes are on the crystal's structure and ground state.", "Its volume ends 7% smaller than in the measured structure from which it began. The calculation leaves out thermal and zero-point expansion."]}, "run_times": {"this_property": ["r²SCAN+rVV10 single point with electric field gradients (40 atoms, 72 k-points): 17 s on 16 vCPUs (AMD EPYC).", "r²SCAN+rVV10 single point (40 atoms, 72 k-points): 23 s on 16 vCPUs (AMD EPYC).", "Together these used 11 vCPU-minutes."]}}